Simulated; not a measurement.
{"formula": "Zr3BS2", "space_group": "C2/m", "property": "Bader charges", "method": {"name": "r²SCAN, with Bader's analysis of the density", "program": "our DFT code", "known_error": "In our tests on over 100 crystals, our DFT code's and VASP's mean charges of an element differed by 0.01 e in the median, and by about 0.3 e at most, in perchlorates, where our DFT code's match a calculation with all the electrons."}, "notes": ["Sites are numbered by element in the order of the structure's list, and are given only where an element's atoms differ by 0.05 e or more.", "A Bader charge is not an oxidation state: in a salt it's usually smaller, and in an alloy it also counts how the atoms share the space.", "Our own script averages the atoms' charges, and gives any maximum of the density on a bond between two like atoms of a non-metal or metalloid to those atoms.", "Electrons between the atoms, as in an electride, count as an atom's unless the density has a maximum there."], "values": {"mean_charges_e": {"Zr": 1.68, "B": -2.15, "S": -1.44}, "charges_of_unlike_sites_e": {"S1": -1.5, "S2": -1.43, "S3": -1.42}, "mean_basin_volumes_Å3": {"Zr": 13.8, "B": 17.0, "S": 22.3}}, "structure": {"cell": {"a": 6.266, "b": 10.831, "c": 6.408, "beta": 108.82}, "sites": [["Zr", "4i", 0.2915, 0, 0.7872], ["Zr", "8j", 0.2475, 0.3195, 0.7855], ["B", "4g", 0, 0.3325, 0], ["S", "2a", 0, 0, 0], ["S", "2d", 0, 0.5, 0.5], ["S", "4h", 0, 0.1614, 0.5]], "relaxed_in": "r²SCAN", "starting_structure": "a calculated one from the Alexandria database"}, "ground_state": {"method": "r²SCAN", "program": "our DFT code", "energy_above_hull_meV_per_atom": 32, "magnetic_order": "none"}, "run_times": {"this_property": ["Our DFT code, r²SCAN single point with Bader charges (12 atoms, 8×8×8 k-mesh): 13 s on 16 vCPUs (AMD EPYC)."]}}